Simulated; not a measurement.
{"formula": "Zn3V2O8", "space_group": "Cmce", "property": "quasiparticle band gap", "method": {"name": "G₀W₀ from r²SCAN with the DFT code's correction for the incomplete basis and the self-energy's off-diagonal terms, without phonons or spin–orbit coupling, but for the values that name the coupling", "program": "The DFT code, with the basis correction and the off-diagonal terms from", "known_error": "In our tests on 28 compounds of Ti, V or Cr, G₀W₀ from r²SCAN with the basis correction and the self-energy's diagonal alone missed 9 measured band gaps by 0.3 eV on average (by 6% in the median) and by 0.9 at worst, and was too wide in 7 and too narrow in 2. It lay from 0.27 eV below to 2.61 eV above the 19 measured optical gaps, which excitons can lower, and differed from them by 32% in the median. Spin–orbit coupling was included in 24 of those tests. This record also has the off-diagonal terms, which usually narrow the gaps of Zn's oxides. With them, we have no test against measurement on like compounds."}, "notes": ["For the gap with spin–orbit coupling, each band edge is moved as the coupling moves it in r²SCAN.", "Excitons absorb light below this gap: by some tens of meV in a covalent semiconductor, by up to several tenths of an eV in an oxide, and by 1 to 4 eV where molecular ions or separate groups, such as NO₂⁻ or VO₄³⁻, hold them.", "Coordinates of k are in the reciprocal axes of the conventional cell."], "caution": "Some of these results are doubtful; see the notes after them.", "values": {"band_gap_eV": 4.6, "gap_type": "indirect, but nearly direct", "valence_top_at": "zone-boundary point k = (0, 1, 0)", "conduction_bottom_at": "near k = (0.17, 1, 0)", "least_direct_gap_eV": 4.65, "least_direct_gap_at": "zone-boundary point k = (0, 1, 0)", "numerical_error_eV": 0.25, "quasiparticle_weight_at_valence_top": 0.75, "quasiparticle_weight_at_conduction_bottom": 0.73, "gap_between_the_same_states_in_r²SCAN_eV": 3.07, "gap_between_the_same_states_with_bare_exchange_eV": null, "band_gap_with_spin_orbit_eV": 4.6, "least_direct_gap_with_spin_orbit_eV": 4.65}, "measured": ["Measured: band gap 2.96 eV (powder, UV-vis absorption edge with integrating sphere)."], "structure": {"cell": {"a": 6.052, "b": 11.54, "c": 8.243}, "sites": [["Zn", "4a", 0, 0, 0], ["Zn", "8e", 0.25, 0.1361, 0.25], ["V", "8f", 0, 0.1223, 0.6202], ["O", "8f", 0, 0.0006, 0.7547], ["O", "8f", 0, 0.2501, 0.2277], ["O", "16g", 0.2284, 0.1183, 0.5011]], "relaxed_in": "r²SCAN", "starting_structure": "a calculated one from the Materials Project"}, "ground_state": {"method": "r²SCAN", "program": "dft", "energy_above_hull_meV_per_atom": 0, "band_gap_eV": 3.06, "magnetic_order": "none"}, "notes_on_the_results": {"notes": ["At their nearest, the two edges' k-points lie 0.17 Å⁻¹ apart.", "Other k-points, in another valley or along a flat band, lie so near an edge in energy that whether the gap is direct is too close to tell. Taken at face value, the conduction band is 0.01 eV higher at a point near k = (0.22, 0.5, 0) than at a point near k = (0.17, 1, 0).", "In r²SCAN the conduction-band bottom is at a point near k = (0.25, 0.47, 0), where G₀W₀'s band is too near its own bottom to tell which is lower.", "On 27 k-points, with the screening and the empty bands cut off at 100 eV, G₀W₀'s gap is an unconverged 4.96 eV between the two states that form the edges with the basis correction, but before the bands mix. Extrapolating the mesh, from 12 and 27 points, changes that by −0.02 eV. The DFT code's own correction for the incomplete basis, taken from two further runs on that finer mesh, one without it and one with it and with the program's own choice of bands and screening cutoff, changes it by −0.25 eV. The self-energy's off-diagonal terms, which let the bands mix, are from one more run on that mesh, and change the gap by −0.09 eV. An edge lies between the mesh's points, where the correction is interpolated. The numerical error is about ±0.25 eV, mostly from the basis. The basis's share of that error isn't measured for this crystal, but is taken as 40% of the correction, and at least 0.25 eV. That of the mixing isn't estimated, and is left out.", "An edge lies at a k-point that only the coarser mesh has, so the gap with bare exchange isn't given.", "Where r²SCAN mixes Zn's filled 3d levels into the valence top, the off-diagonal terms can undo part of that and raise the top, though no second code has checked by how much.", "The weights Z, the gaps between the same states and any remark on the bands' order are for the states before they mix.", "The compact d levels of V and Zn converge very slowly with the basis in GW, so where they form a band edge, the gap rests on the DFT code's correction for that basis, and may be off by a few tenths of an eV. Its accuracy isn't established for V and Zn, where the error may be larger.", "Spin–orbit coupling changes r²SCAN's gap by under 0.02 eV.", "The quasiparticle equation is linearised, but for the off-diagonal terms' effect, which is the difference between its roots with and without them. The weights Z are from the runs without the basis correction.", "The DFT code gives the quasiparticle levels and their correction for the basis, and our own scripts extrapolate them in k-points and interpolate them onto a denser mesh of k-points."]}, "run_times": {"this_property": ["G₀W₀@r²SCAN quasiparticle energies with their ground state (26 atoms, 12 k-points, 764 bands, 100 eV screening cutoff): 47 s on 4 vCPUs (AMD EPYC).", "G₀W₀@r²SCAN quasiparticle energies with their ground state (26 atoms, 3×3×3 k-mesh, 764 bands, 100 eV screening cutoff): 35 s on 16 vCPUs (AMD EPYC).", "r²SCAN single point with band energies, 2 runs (26 atoms, 45 k-points): 12 s (bands at 3 k-points) and 13 s (bands at 9 k-points) on 4 vCPUs (AMD EPYC).", "G₀W₀@r²SCAN quasiparticle energies without the basis correction, with their ground state (26 atoms, 3×3×3 k-mesh, 764 bands, 100 eV screening cutoff): 1.9 min on 4 vCPUs (Intel Xeon).", "G₀W₀@r²SCAN quasiparticle energies with the basis correction, with their ground state (26 atoms, 3×3×3 k-mesh, 538 bands, 101 eV screening cutoff): 2.3 min on 4 vCPUs (Intel Xeon).", "G₀W₀@r²SCAN quasiparticle energies with the basis correction and off-diagonal terms, with their ground state (26 atoms, 3×3×3 k-mesh, 538 bands, 101 eV screening cutoff): 3.9 min on 4 vCPUs (Intel Xeon).", "r²SCAN+SOC single point with band energies (26 atoms, 45 k-points, with a search for the band edges over many further k-points): 25 s on 16 vCPUs (AMD EPYC).", "Together these used 53 vCPU-minutes."]}}